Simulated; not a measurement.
{"subject": "A step of wet etching: the Hf–O bond of Hf(OH)₃–OTi(OH)₃, attacked in water by H₂O₂, keeping its O–O bond, with 3 further water molecules", "context": "The cluster is a free molecule that stands for one site of doped or mixed HfO₂, with no lattice to hold it. A metal starts with at most four neighbours here, fewer than it has in many solids, and so may react far more easily than its film. Its levels include its uptake of water, which is taken to be fast, so they aren't like for like with a nonmetal's. It can take up only the case's own few waters, which it shares with any second metal, so it may still have too few. The etchant is met in peroxide baths. Clusters and etchants are crossed systematically, so this needn't be a workable etch, and one step's rate isn't a film's etch rate.", "cluster_smiles": "[OH][Ti]([OH])([OH])[O:2][Hf:1]([OH])([OH])[OH]", "etchant_smiles": "[OH:3]O", "numbered_atoms": "1 is the centre, 2 leaves it, and 3 or an atom like it attacks. Protons on N, O, S and halogens are free to move, so the names are of the starting forms.", "total_charge": 0, "method": {"search": "A learned potential (OrbMol-v2), with a correction for the solvent that we fitted to DFT, searched at random for the complexes, intermediates and saddles, with protons passing directly or by way of the other molecules. It kept only paths on which the named etchant breaks the named bond, though a water may bind the centre too, and which leave the cluster's other bonds whole. So an attack by another of the molecules, on another bond or on a capping group may be faster. It also left out structures with a further bridge to a metal, which can be much lower. Most of that search ran on a quicker network that we taught to copy the potential, which then refined the lowest. A second search tried more of the waters on each metal, and other ways of sharing them and their protons, at the minima and saddles of the likelier paths, and a third did so again at those that then seemed to decide the barrier. DFT converged those that seemed clearly lower, and ωB97M-V chose among them. B3LYP-D4 binds each of a metal's ligands about 10 kJ/mol more weakly than ωB97M-V. That, and its liking for H₃O⁺, were then allowed for in choosing those forms, the paths and the side wells. All structures are closed shells, so no path by way of radicals, or of the solid's own electrons and holes, was searched.", "structures_and_vibrations": "B3LYP-D4 in PySCF, in a C-PCM continuum of water with SMD's radii (but at least 2 Å for metals), then converged the lowest candidates, followed each saddle downhill to both its ends by relaxations in short steps, and gave the vibrations, by differences of its forces. Its basis is def2-SVP on H to F, and def2-TZVP on heavier atoms without the main groups' f functions, with diffuse functions on N, chalcogens and halogens. Every structure, vibration and energy here is from DFT or beyond. ", "energies": "Final energies are single points by PySCF, in the def2-TZVPD basis with density fitting, in SMD's continuum of water at 25 °C, with SMD18's radii for Br and I and at least 2 Å for each metal. Elements past Kr have def2's scalar-relativistic core potentials, and there is no other relativity, no spin–orbit coupling and no counterpoise correction. The second continuum is C-PCM, with 1.2 times the van der Waals radii (1.32 Å for H, and at least 2.4 Å for metals) and no surface tensions. The values in a vacuum are on the same structures. There most ions with two or more negative charges don't bind their last electrons, which only the basis holds in. CCSD(T) is a composite estimate of its basis limit in a vacuum, with ωB97M-V's solvation energy added: Hartree–Fock in quadruple zeta, MP2's correlation extrapolated from triple and quadruple zeta (both by PySCF), and Psi4's DLPNO-CCSD(T) less its local MP2 in triple zeta, with its normal cut-offs, but for a tight one on pairs and looser ones on triples. The bases are jun-cc-pV(n+d)Z for H, B to F and Al to Cl, cc-pwCVnZ for the d block, and aug-cc-pwCVnZ less its highest diffuse shell for the heavier p block, with core potentials from Cu on. The d block's outer cores and the heavier p block's d shells are correlated, and other cores are frozen. On 14 small reactions of ours, the local approximation was 0.014 eV (0.6% of their mean size) from canonical CCSD(T) on average, and at most 0.04 eV (3%), and bound every complex a little too weakly.", "charges_and_bond_orders": "Charges, Wiberg's bond orders (both in intrinsic atomic orbitals) and frontier levels are ωB97M-V's in SMD. Atoms are numbered by their lines in that point's own structure, and angles are in degrees.", "free_energies": "A free energy adds to each method's energy the zero-point and thermal terms of a rigid rotor and harmonic oscillator, with Grimme's free-rotor entropy for soft modes, at 1 mol/L. Each state is the lowest arrangement that was found for it, with no symmetry number or entropy of conformers, so values are for one bond. Changes of conformer and of hydrogen bonds, the moves of protons away from an intermediate's centre or within the reactants' and products' complexes, and a metal's uptake of water are all taken to be fast.", "barriers_and_rates": "The barrier is the largest rise in free energy along the path, from the separate reactants, their complex, or any intermediate that is reached before that rise's top. B3LYP-D4, with estimated thermal terms, judges which minima off the path are so reached. But where such a minimum seemed deep enough to raise the barrier, and its way in lay within about 30 kJ/mol of that top, ωB97M-V at 25 °C settles it for all methods. Every method's barrier is along the path that is lowest by ωB97M-V, which needn't be its own lowest. Rates are Eyring's, with no tunnelling or recrossing. The continuum is that of pure water at 25 °C at every temperature, which is a rough stand-in for a hot or concentrated bath, and its own entropy is counted in the energy. Bringing molecules together costs a gas's entropy here, so a barrier from the separate reactants probably grows too fast with temperature, by roughly 15 kJ/mol in 100 K, and these rates give no reliable activation energy."}, "known_errors": "These calculations missed their check against measurements, in every method. On 31 measured rates of molecules in water, ωB97M-V's barriers are 13 kJ/mol (17%) off on average, which is over a hundredfold in rate. It orders 49 of 53 clearly different pairs of molecules' rates rightly, but its differences are about as far off as the measured ones are large. Against 19 etch rates of Si, Ge and their compounds, each taken as one site's barrier, it's 27 kJ/mol (30%) off, and orders only 16 of 21 clear pairs rightly, so it doesn't predict selectivities. Its 22 activation energies are 30 kJ/mol (51%) too low on average. No molecule tested an oxidation, fluoride's attack on Si, or any bond of Si or Ge but Si–O, and nothing tested HfO₂, ZrO₂, a low-k film or any III–V compound but AlN. For metals, ωB97M-V's barriers are 15 kJ/mol (29%) too low on average for eight exchanges on dissolved Al and Ga. Against nine etch rates of metals' oxides they are 44 (54%) too low, and order only 8 of 14 clear pairs rightly. In our own tests, three new searches in place of the one, with an earlier and less thorough way of following them up, moved 102 barriers by 4 kJ/mol (6%) on average, 13 of them by over 10, and by at most 26. Converging and vibrating the structures again in a triple-zeta basis on every atom moved 21 smaller cases' barriers by 1.2 kJ/mol (1.4%) on average, and by at most 4. The forces leave out the grid's response. Adding it, on a finer grid, moved 34 structures' free energies by 0.3 kJ/mol on average (0.4% of a typical barrier), and by at most 3.", "separate_reactants": {"about": "The zero of every level is the cluster alone at 1 mol/L, and the etchant together with its waters at 1 mol/L, each in the continuum. Its metal has taken up no more water there, so the other levels include any that it then binds.", "cluster": {"centre": "Hf6", "centre's_charge": 1.89, "centre's_neighbours": [{"atoms": "Hf6–O5", "group": "O(Ti), which leaves", "length_ang": 1.998, "bond_order": 0.81, "charge": -0.8, "hydrogen_bonds_accepted": 0}, {"atoms": "Hf6–O7", "group": "OH", "length_ang": 1.988, "bond_order": 0.88, "charge": -0.87, "hydrogen_bonds_accepted": 0, "angle_from_the_leaving_atom": 112}, {"atoms": "Hf6–O8", "group": "OH", "length_ang": 1.979, "bond_order": 0.9, "charge": -0.86, "hydrogen_bonds_accepted": 0, "angle_from_the_leaving_atom": 114}, {"atoms": "Hf6–O9", "group": "OH", "length_ang": 2.001, "bond_order": 0.81, "charge": -0.85, "hydrogen_bonds_accepted": 1, "angle_from_the_leaving_atom": 101}], "highest_filled_eV": -10.966, "lowest_empty_eV": 0.52}, "etchant_with_its_waters": {"molecules": "H₂O₂ + 3 H₂O", "highest_filled_eV": -10.452}}, "mechanism": "binding first: the metal takes a new group, beside its waters or in place of one, and the bond breaks afterwards", "lowest_path_found": [{"point": "the reactants' complex", "molecules": "HfTiH₁₀O₉ + H₂O₂ + H₂O", "free_energy_at_25_C_kJ_per_mol": {"ωB97M-V": -58.3, "PBE0-D3(BJ)": -46.9, "r²SCAN-D4": -59.0, "LC-ωPBE-D3(BJ)": -56.4, "ωB97M-V in C-PCM": -82.1}, "energy_without_thermal_terms_by_ωB97M-V_kJ_per_mol": -134.8, "centre": "Hf6", "centre's_charge": 1.71, "centre's_neighbours": [{"atoms": "Hf6–O5", "group": "O(Ti), which leaves", "length_ang": 2.12, "bond_order": 0.56, "charge": -0.74, "hydrogen_bonds_accepted": 0}, {"atoms": "Hf6–O7", "group": "OH", "length_ang": 2.015, "bond_order": 0.83, "charge": -0.87, "hydrogen_bonds_accepted": 0, "angle_from_the_leaving_atom": 93}, {"atoms": "Hf6–O8", "group": "OH₂", "length_ang": 2.289, "bond_order": 0.34, "charge": -0.73, "hydrogen_bonds_accepted": 0, "angle_from_the_leaving_atom": 85}, {"atoms": "Hf6–O9", "group": "OH", "length_ang": 2.017, "bond_order": 0.82, "charge": -0.88, "hydrogen_bonds_accepted": 0, "angle_from_the_leaving_atom": 166}, {"atoms": "Hf6–O12", "group": "OH", "length_ang": 2.049, "bond_order": 0.72, "charge": -0.84, "hydrogen_bonds_accepted": 1, "angle_from_the_leaving_atom": 90}, {"atoms": "Hf6–O13", "group": "OH₂", "length_ang": 2.293, "bond_order": 0.34, "charge": -0.7, "hydrogen_bonds_accepted": 0, "angle_from_the_leaving_atom": 81}]}, {"point": "saddle 1", "what": "Between the two ends of its descents, Hf6–O11 forms.", "unstable_mode_per_cm": "87i", "that_mode_mostly_changes": ["Hf6–O11"], "free_energy_at_25_C_kJ_per_mol": {"ωB97M-V": -21.6, "PBE0-D3(BJ)": -10.4, "r²SCAN-D4": -27.3, "LC-ωPBE-D3(BJ)": -16.5, "ωB97M-V in C-PCM": -45.1}, "energy_without_thermal_terms_by_ωB97M-V_kJ_per_mol": -101.4, "centre": "Hf6", "centre's_charge": 1.79, "centre's_neighbours": [{"atoms": "Hf6–O5", "group": "O(Ti), which leaves", "length_ang": 2.053, "bond_order": 0.69, "charge": -0.78, "hydrogen_bonds_accepted": 0}, {"atoms": "Hf6–O7", "group": "OH₂", "length_ang": 2.241, "bond_order": 0.38, "charge": -0.71, "hydrogen_bonds_accepted": 0, "angle_from_the_leaving_atom": 84}, {"atoms": "Hf6–O8", "group": "OH", "length_ang": 2.033, "bond_order": 0.76, "charge": -0.83, "hydrogen_bonds_accepted": 1, "angle_from_the_leaving_atom": 89}, {"atoms": "Hf6–O9", "group": "OH", "length_ang": 1.982, "bond_order": 0.91, "charge": -0.85, "hydrogen_bonds_accepted": 0, "angle_from_the_leaving_atom": 109}, {"atoms": "Hf6–O11", "group": "OH(O)", "length_ang": 3.183, "bond_order": 0.06, "charge": -0.44, "hydrogen_bonds_accepted": 0, "angle_from_the_leaving_atom": 75}, {"atoms": "Hf6–O12", "group": "OH", "length_ang": 2.055, "bond_order": 0.69, "charge": -0.87, "hydrogen_bonds_accepted": 1, "angle_from_the_leaving_atom": 141}]}, {"point": "intermediate 1", "what": "an intermediate with the bond whole, and a new group other than water on the metal", "molecules": "HfTiH₁₂O₁₁ + H₂O", "free_energy_at_25_C_kJ_per_mol": {"ωB97M-V": -46.8, "PBE0-D3(BJ)": -31.3, "r²SCAN-D4": -51.0, "LC-ωPBE-D3(BJ)": -41.1, "ωB97M-V in C-PCM": -79.7}, "energy_without_thermal_terms_by_ωB97M-V_kJ_per_mol": -126.2, "centre": "Hf6", "centre's_charge": 1.72, "centre's_neighbours": [{"atoms": "Hf6–O5", "group": "O(Ti), which leaves", "length_ang": 2.094, "bond_order": 0.61, "charge": -0.76, "hydrogen_bonds_accepted": 0}, {"atoms": "Hf6–O7", "group": "OH₂", "length_ang": 2.228, "bond_order": 0.4, "charge": -0.7, "hydrogen_bonds_accepted": 0, "angle_from_the_leaving_atom": 81}, {"atoms": "Hf6–O8", "group": "OH", "length_ang": 2.015, "bond_order": 0.82, "charge": -0.88, "hydrogen_bonds_accepted": 0, "angle_from_the_leaving_atom": 162}, {"atoms": "Hf6–O9", "group": "OH", "length_ang": 1.994, "bond_order": 0.88, "charge": -0.85, "hydrogen_bonds_accepted": 0, "angle_from_the_leaving_atom": 98}, {"atoms": "Hf6–O11", "group": "OH(O)", "length_ang": 2.44, "bond_order": 0.24, "charge": -0.39, "hydrogen_bonds_accepted": 0, "angle_from_the_leaving_atom": 83}, {"atoms": "Hf6–O12", "group": "OH", "length_ang": 2.079, "bond_order": 0.63, "charge": -0.83, "hydrogen_bonds_accepted": 2, "angle_from_the_leaving_atom": 90}]}, {"point": "saddle 2", "what": "Between the two ends of its descents, H25 moves from O11 to O7.", "unstable_mode_per_cm": "579i", "that_mode_mostly_changes": ["O7–H25", "O11–H25"], "free_energy_at_25_C_kJ_per_mol": {"ωB97M-V": -46.3, "PBE0-D3(BJ)": -25.1, "r²SCAN-D4": -53.6, "LC-ωPBE-D3(BJ)": -39.2, "ωB97M-V in C-PCM": -72.1}, "energy_without_thermal_terms_by_ωB97M-V_kJ_per_mol": -112.6, "centre": "Hf6", "centre's_charge": 1.71, "centre's_neighbours": [{"atoms": "Hf6–O5", "group": "O(Ti), which leaves", "length_ang": 2.03, "bond_order": 0.74, "charge": -0.72, "hydrogen_bonds_accepted": 0}, {"atoms": "Hf6–O8", "group": "OH", "length_ang": 2.063, "bond_order": 0.7, "charge": -0.87, "hydrogen_bonds_accepted": 1, "angle_from_the_leaving_atom": 99}, {"atoms": "Hf6–O9", "group": "OH", "length_ang": 2.015, "bond_order": 0.83, "charge": -0.88, "hydrogen_bonds_accepted": 0, "angle_from_the_leaving_atom": 100}, {"atoms": "Hf6–O11", "group": "OH(O)", "length_ang": 2.31, "bond_order": 0.33, "charge": -0.46, "hydrogen_bonds_accepted": 0, "angle_from_the_leaving_atom": 86}, {"atoms": "Hf6–O12", "group": "OH₂", "length_ang": 2.324, "bond_order": 0.3, "charge": -0.69, "hydrogen_bonds_accepted": 0, "angle_from_the_leaving_atom": 169}, {"atoms": "Hf6–O14", "group": "OH", "length_ang": 2.062, "bond_order": 0.69, "charge": -0.85, "hydrogen_bonds_accepted": 1, "angle_from_the_leaving_atom": 93}], "other_changing_bonds": [{"atoms": "Ti2–O7", "length_ang": 2.027, "bond_order": 0.48}, {"atoms": "O7–H25", "length_ang": 1.218, "bond_order": 0.41}, {"atoms": "O11–H25", "length_ang": 1.193, "bond_order": 0.43}]}, {"point": "intermediate 2", "what": "an intermediate with the bond whole, and a new group other than water on the metal", "molecules": "HfTiH₁₂O₁₁ + H₂O", "free_energy_at_25_C_kJ_per_mol": {"ωB97M-V": -63.6, "PBE0-D3(BJ)": -41.3, "r²SCAN-D4": -68.8, "LC-ωPBE-D3(BJ)": -53.8, "ωB97M-V in C-PCM": -91.5}, "energy_without_thermal_terms_by_ωB97M-V_kJ_per_mol": -150.5, "centre": "Hf6", "centre's_charge": 1.67, "centre's_neighbours": [{"atoms": "Hf6–O5", "group": "O(Ti), which leaves", "length_ang": 2.128, "bond_order": 0.54, "charge": -0.72, "hydrogen_bonds_accepted": 0}, {"atoms": "Hf6–O7", "group": "OH", "length_ang": 2.032, "bond_order": 0.78, "charge": -0.9, "hydrogen_bonds_accepted": 0, "angle_from_the_leaving_atom": 162}, {"atoms": "Hf6–O8", "group": "OH₂", "length_ang": 2.284, "bond_order": 0.35, "charge": -0.71, "hydrogen_bonds_accepted": 0, "angle_from_the_leaving_atom": 83}, {"atoms": "Hf6–O9", "group": "OH", "length_ang": 2.036, "bond_order": 0.79, "charge": -0.89, "hydrogen_bonds_accepted": 0, "angle_from_the_leaving_atom": 100}, {"atoms": "Hf6–O10", "group": "OH(O)", "length_ang": 2.259, "bond_order": 0.33, "charge": -0.41, "hydrogen_bonds_accepted": 0, "angle_from_the_leaving_atom": 85}, {"atoms": "Hf6–O11", "group": "O(O)", "length_ang": 2.095, "bond_order": 0.58, "charge": -0.53, "hydrogen_bonds_accepted": 0, "angle_from_the_leaving_atom": 90}, {"atoms": "Hf6–O12", "group": "OH₂", "length_ang": 2.338, "bond_order": 0.3, "charge": -0.71, "hydrogen_bonds_accepted": 0, "angle_from_the_leaving_atom": 81}]}, {"point": "saddle 3", "what": "Between the two ends of its descents, Hf6–O11 goes from 2.26 to 2.08 Å, H22 moves from O11 to O14 and H26 moves from O14 to O5.", "unstable_mode_per_cm": "802i", "that_mode_mostly_changes": ["O5–H26", "O14–H26"], "free_energy_at_25_C_kJ_per_mol": {"ωB97M-V": -19.0, "PBE0-D3(BJ)": -8.7, "r²SCAN-D4": -40.5, "LC-ωPBE-D3(BJ)": -15.1, "ωB97M-V in C-PCM": -41.1}, "energy_without_thermal_terms_by_ωB97M-V_kJ_per_mol": -91.5, "centre": "Hf6", "centre's_charge": 1.67, "centre's_neighbours": [{"atoms": "Hf6–O5", "group": "O(Ti), which leaves", "length_ang": 2.206, "bond_order": 0.44, "charge": -0.79, "hydrogen_bonds_accepted": 1}, {"atoms": "Hf6–O7", "group": "OH", "length_ang": 2.025, "bond_order": 0.81, "charge": -0.88, "hydrogen_bonds_accepted": 0, "angle_from_the_leaving_atom": 165}, {"atoms": "Hf6–O9", "group": "OH₂", "length_ang": 2.322, "bond_order": 0.32, "charge": -0.71, "hydrogen_bonds_accepted": 0, "angle_from_the_leaving_atom": 84}, {"atoms": "Hf6–O10", "group": "O(O)", "length_ang": 2.057, "bond_order": 0.66, "charge": -0.56, "hydrogen_bonds_accepted": 0, "angle_from_the_leaving_atom": 95}, {"atoms": "Hf6–O11", "group": "O(O)", "length_ang": 2.127, "bond_order": 0.51, "charge": -0.53, "hydrogen_bonds_accepted": 1, "angle_from_the_leaving_atom": 88}, {"atoms": "Hf6–O12", "group": "OH", "length_ang": 2.092, "bond_order": 0.64, "charge": -0.87, "hydrogen_bonds_accepted": 1, "angle_from_the_leaving_atom": 89}, {"atoms": "Hf6–O13", "group": "OH₂", "length_ang": 2.331, "bond_order": 0.3, "charge": -0.69, "hydrogen_bonds_accepted": 0, "angle_from_the_leaving_atom": 81}], "other_changing_bonds": [{"atoms": "O5–H26", "length_ang": 1.267, "bond_order": 0.35}, {"atoms": "O11–H22", "length_ang": 1.456, "bond_order": 0.23}, {"atoms": "O14–H22", "length_ang": 1.062, "bond_order": 0.6}, {"atoms": "O14–H26", "length_ang": 1.163, "bond_order": 0.46}]}, {"point": "intermediate 3", "what": "an intermediate with the bond whole, and a new group other than water on the metal", "molecules": "HfTiH₁₀O₁₀ + 2 H₂O", "free_energy_at_25_C_kJ_per_mol": {"ωB97M-V": -43.6, "PBE0-D3(BJ)": -29.7, "r²SCAN-D4": -50.6, "LC-ωPBE-D3(BJ)": -39.6, "ωB97M-V in C-PCM": -53.7}, "energy_without_thermal_terms_by_ωB97M-V_kJ_per_mol": -134.1, "centre": "Hf6", "centre's_charge": 1.7, "centre's_neighbours": [{"atoms": "Hf6–O5", "group": "OH(Ti), which leaves", "length_ang": 2.21, "bond_order": 0.42, "charge": -0.81, "hydrogen_bonds_accepted": 0}, {"atoms": "Hf6–O7", "group": "OH", "length_ang": 2.01, "bond_order": 0.85, "charge": -0.86, "hydrogen_bonds_accepted": 0, "angle_from_the_leaving_atom": 165}, {"atoms": "Hf6–O8", "group": "OH₂", "length_ang": 2.271, "bond_order": 0.36, "charge": -0.69, "hydrogen_bonds_accepted": 0, "angle_from_the_leaving_atom": 82}, {"atoms": "Hf6–O9", "group": "OH₂", "length_ang": 2.31, "bond_order": 0.32, "charge": -0.7, "hydrogen_bonds_accepted": 0, "angle_from_the_leaving_atom": 80}, {"atoms": "Hf6–O10", "group": "O(O)", "length_ang": 2.062, "bond_order": 0.63, "charge": -0.53, "hydrogen_bonds_accepted": 1, "angle_from_the_leaving_atom": 92}, {"atoms": "Hf6–O11", "group": "O(O)", "length_ang": 2.039, "bond_order": 0.7, "charge": -0.55, "hydrogen_bonds_accepted": 0, "angle_from_the_leaving_atom": 95}, {"atoms": "Hf6–O12", "group": "OH₂", "length_ang": 2.255, "bond_order": 0.37, "charge": -0.7, "hydrogen_bonds_accepted": 0, "angle_from_the_leaving_atom": 84}]}, {"point": "saddle 4", "what": "Between the two ends of its descents, Hf6–O5 breaks.", "unstable_mode_per_cm": "98i", "that_mode_mostly_changes": ["O5–Hf6"], "free_energy_at_25_C_kJ_per_mol": {"ωB97M-V": -5.9, "PBE0-D3(BJ)": 3.8, "r²SCAN-D4": -20.8, "LC-ωPBE-D3(BJ)": 1.1, "ωB97M-V in C-PCM": -23.2}, "energy_without_thermal_terms_by_ωB97M-V_kJ_per_mol": -87.0, "centre": "Hf6", "centre's_charge": 1.73, "centre's_neighbours": [{"atoms": "Hf6–O5", "group": "OH(Ti), which leaves", "length_ang": 2.906, "bond_order": 0.1, "charge": -0.78, "hydrogen_bonds_accepted": 1}, {"atoms": "Hf6–O8", "group": "OH₂", "length_ang": 2.247, "bond_order": 0.38, "charge": -0.7, "hydrogen_bonds_accepted": 0, "angle_from_the_leaving_atom": 80}, {"atoms": "Hf6–O9", "group": "OH", "length_ang": 2.078, "bond_order": 0.64, "charge": -0.86, "hydrogen_bonds_accepted": 1, "angle_from_the_leaving_atom": 76}, {"atoms": "Hf6–O10", "group": "O(O)", "length_ang": 2.035, "bond_order": 0.7, "charge": -0.56, "hydrogen_bonds_accepted": 0, "angle_from_the_leaving_atom": 158}, {"atoms": "Hf6–O11", "group": "O(O)", "length_ang": 2.023, "bond_order": 0.73, "charge": -0.55, "hydrogen_bonds_accepted": 0, "angle_from_the_leaving_atom": 156}, {"atoms": "Hf6–O12", "group": "OH₂", "length_ang": 2.252, "bond_order": 0.37, "charge": -0.7, "hydrogen_bonds_accepted": 0, "angle_from_the_leaving_atom": 78}, {"atoms": "Hf6–O14", "group": "OH", "length_ang": 2.061, "bond_order": 0.69, "charge": -0.9, "hydrogen_bonds_accepted": 1, "angle_from_the_leaving_atom": 62}]}, {"point": "the products' complex", "molecules": "HfH₉O₇⁺ + TiH₃O₄⁻ + H₂O", "free_energy_at_25_C_kJ_per_mol": {"ωB97M-V": -32.8, "PBE0-D3(BJ)": -23.6, "r²SCAN-D4": -45.8, "LC-ωPBE-D3(BJ)": -30.2, "ωB97M-V in C-PCM": -39.2}, "energy_without_thermal_terms_by_ωB97M-V_kJ_per_mol": -117.4, "centre": "Hf6", "centre's_charge": 1.7, "centre's_neighbours": [{"atoms": "Hf6–O5", "group": "O(Ti), which leaves", "length_ang": 4.213, "bond_order": 0, "charge": -0.78, "hydrogen_bonds_accepted": 2}, {"atoms": "Hf6–O7", "group": "OH", "length_ang": 2.015, "bond_order": 0.83, "charge": -0.87, "hydrogen_bonds_accepted": 0}, {"atoms": "Hf6–O8", "group": "OH₂", "length_ang": 2.262, "bond_order": 0.36, "charge": -0.71, "hydrogen_bonds_accepted": 0}, {"atoms": "Hf6–O9", "group": "OH₂", "length_ang": 2.25, "bond_order": 0.38, "charge": -0.7, "hydrogen_bonds_accepted": 0}, {"atoms": "Hf6–O10", "group": "O(O)", "length_ang": 2.042, "bond_order": 0.69, "charge": -0.56, "hydrogen_bonds_accepted": 0}, {"atoms": "Hf6–O11", "group": "O(O)", "length_ang": 2.04, "bond_order": 0.69, "charge": -0.56, "hydrogen_bonds_accepted": 0}, {"atoms": "Hf6–O12", "group": "OH₂", "length_ang": 2.226, "bond_order": 0.4, "charge": -0.7, "hydrogen_bonds_accepted": 0}, {"atoms": "Hf6–O14", "group": "OH₂", "length_ang": 2.301, "bond_order": 0.33, "charge": -0.71, "hydrogen_bonds_accepted": 0}]}], "barrier": {"at_25_C_kJ_per_mol": {"ωB97M-V": 57.7, "PBE0-D3(BJ)": 55.5, "r²SCAN-D4": 54.1, "LC-ωPBE-D3(BJ)": 58.5, "ωB97M-V in C-PCM": 68.3}, "range_over_the_methods_kJ_per_mol": 14.2, "that_range_as_percent_of_ωB97M-V's_barrier": 25, "by_ωB97M-V_it_runs": "from intermediate 2 to saddle 4", "its_parts_by_ωB97M-V_kJ_per_mol": {"energy_in_a_vacuum": 37.5, "the_continuum": 26.0, "zero_point_energy": -6.9, "thermal_enthalpy": -2.1, "minus_T_times_entropy": 3.2}, "the_same_rise_by_the_structures'_B3LYP-D4_kJ_per_mol": 47.2}, "rates": [{"celsius": 25, "barrier_by_ωB97M-V_kJ_per_mol": 57.7, "log10_of_the_rate_per_second_with_1_mol_per_L_of_etchant": {"ωB97M-V": 2.7, "PBE0-D3(BJ)": 3.1, "r²SCAN-D4": 3.3, "LC-ωPBE-D3(BJ)": 2.5, "ωB97M-V in C-PCM": 0.8}}, {"celsius": 80, "barrier_by_ωB97M-V_kJ_per_mol": 59.0, "log10_of_the_rate_per_second_with_1_mol_per_L_of_etchant": {"ωB97M-V": 4.1, "PBE0-D3(BJ)": 4.5, "r²SCAN-D4": 4.7, "LC-ωPBE-D3(BJ)": 4.0, "ωB97M-V in C-PCM": 2.6}}], "other_minima": [{"point": "intermediate 4", "what": "an intermediate with the bond whole, and a new group other than water on the metal", "molecules": "HfTiH₁₀O₁₀ + 2 H₂O", "free_energy_at_25_C_kJ_per_mol": {"ωB97M-V": -63.5, "PBE0-D3(BJ)": -51.7, "r²SCAN-D4": -74.9, "LC-ωPBE-D3(BJ)": -57.4, "ωB97M-V in C-PCM": -85.4}, "energy_without_thermal_terms_by_ωB97M-V_kJ_per_mol": -143.8, "centre": "Hf6", "centre's_charge": 1.66, "centre's_neighbours": [{"atoms": "Hf6–O5", "group": "O(Ti), which leaves", "length_ang": 2.099, "bond_order": 0.58, "charge": -0.77, "hydrogen_bonds_accepted": 0}, {"atoms": "Hf6–O7", "group": "OH", "length_ang": 2.023, "bond_order": 0.81, "charge": -0.88, "hydrogen_bonds_accepted": 0, "angle_from_the_leaving_atom": 159}, {"atoms": "Hf6–O8", "group": "OH₂", "length_ang": 2.358, "bond_order": 0.29, "charge": -0.69, "hydrogen_bonds_accepted": 0, "angle_from_the_leaving_atom": 78}, {"atoms": "Hf6–O9", "group": "OH₂", "length_ang": 2.272, "bond_order": 0.35, "charge": -0.71, "hydrogen_bonds_accepted": 0, "angle_from_the_leaving_atom": 83}, {"atoms": "Hf6–O10", "group": "O(O)", "length_ang": 2.046, "bond_order": 0.67, "charge": -0.56, "hydrogen_bonds_accepted": 0, "angle_from_the_leaving_atom": 100}, {"atoms": "Hf6–O11", "group": "O(O)", "length_ang": 2.076, "bond_order": 0.6, "charge": -0.54, "hydrogen_bonds_accepted": 1, "angle_from_the_leaving_atom": 96}, {"atoms": "Hf6–O12", "group": "OH₂", "length_ang": 2.253, "bond_order": 0.38, "charge": -0.7, "hydrogen_bonds_accepted": 0, "angle_from_the_leaving_atom": 86}]}], "net_reaction": {"about": "That bond's reaction with the neutral reagent, between separate molecules in the continuum with no explicit water, each at 1 mol/L but for water, which is pure. Against eight measured equilibria, ωB97M-V's net reactions are 28 kJ/mol (109%) too favourable for the four in which HF replaces a borate's OH, and 6 (47%) off on average for the rest.", "smiles": "OO + [OH][Ti]([OH])([OH])[O][Hf]([OH])([OH])[OH] >> O[O][Hf]([OH])([OH])[OH] + [OH][Ti]([OH])([OH])[OH]", "free_energy_at_25_C_kJ_per_mol": {"ωB97M-V": 11.7, "PBE0-D3(BJ)": 17.2, "r²SCAN-D4": 9.1, "LC-ωPBE-D3(BJ)": 16.6, "CCSD(T)": 18.0, "ωB97M-V in C-PCM": 5.2}, "energy_without_thermal_terms_by_ωB97M-V_kJ_per_mol": 26.5}, "other_saddles_or_held_points": {"about": "These are the structures' own B3LYP-D4 energies, with no thermal terms, above the reactants' complex. None is on the paths above.", "list": [{"between": ["intermediate 4", "intermediate 2"], "is_a_saddle": true, "energy_kJ_per_mol": 38.6, "changing_bonds_ang": ["O–H 1.27", "O–H 1.54", "O–H 1.03", "O–H 1.38", "O–H 1.15", "O–H 1.09"]}, {"between": ["the products' complex", "intermediate 4"], "is_a_saddle": true, "energy_kJ_per_mol": 58.6, "changing_bonds_ang": ["O–Hf 3.29"]}, {"between": ["the products' complex", "an intermediate with the bond whole, and a new group other than water on the metal"], "is_a_saddle": true, "energy_kJ_per_mol": 61.3, "changing_bonds_ang": ["O–Hf 3.15"]}, {"between": ["intermediate 1", "an intermediate with the bond whole, and a new group other than water on the metal"], "is_a_saddle": true, "energy_kJ_per_mol": 68.1, "changing_bonds_ang": ["O–H 1.39", "O–H 1.46", "O–H 1.10", "O–H 1.06"]}]}, "starts_in_the_search": 7648, "series": ["Hf(OH)₃ bound to a metal through O, in which what changes is the group that leaves", "Hf(OH)₃–OTi(OH)₃ with each etchant"], "structures_ang": {"the separate cluster": ["O -1.868 -0.733 -0.829", "Ti -1.144 0.907 -1.167", "O -2.305 2.249 -0.706", "O -0.776 1.115 -2.953", "O 0.347 0.923 -0.173", "Hf 1.248 -0.377 1.048", "O 1.393 0.320 2.903", "O 3.083 -0.868 0.492", "O -0.031 -1.913 0.957", "H -1.356 -1.322 -0.225", "H -2.682 2.378 0.179", "H -0.194 0.531 -3.464", "H 0.647 0.546 3.477", "H 3.427 -0.907 -0.412", "H 0.211 -2.847 0.873"], "the reactants' complex": ["O 0.243 2.727 0.367", "Ti 0.705 1.672 -1.102", "O 0.857 2.670 -2.620", "O 2.297 0.712 -0.774", "O -0.507 0.446 -1.215", "Hf -0.992 -1.496 -0.517", "O -1.499 -2.160 -2.350", "O -0.245 -0.742 1.512", "O -0.965 -3.348 0.280", "O -1.544 1.630 1.990", "O -2.770 1.625 1.228", "O -2.800 -0.800 0.150", "O 1.258 -1.787 -0.852", "O 2.333 -0.066 1.867", "H 0.591 3.623 0.501", "H 0.364 2.528 -3.443", "H 3.138 0.977 -1.179", "H -1.737 -1.606 -3.105", "H 0.722 -0.556 1.663", "H -0.588 -3.662 1.112", "H -0.909 2.132 1.399", "H -2.777 0.706 0.816", "H -0.724 0.076 1.791", "H -3.381 -1.366 0.679", "H 1.715 -2.411 -0.268", "H 1.795 -0.951 -0.859", "H 2.478 0.240 0.941", "H 2.940 -0.812 1.987"], "saddle 1": ["O 2.067 -1.302 0.599", "Ti 0.490 -1.109 1.635", "O -0.025 -2.201 3.049", "O 1.158 0.317 2.657", "O -0.776 -0.224 0.768", "Hf -1.325 0.331 -1.131", "O -1.007 2.404 -0.343", "O -0.992 -1.580 -1.739", "O -3.297 0.525 -1.192", "O 2.063 0.553 -2.368", "O 1.809 0.867 -0.981", "O -0.506 1.022 -2.884", "O 0.538 2.758 1.722", "O -0.067 -2.916 0.344", "H 2.167 -2.128 0.100", "H -0.488 -3.046 2.953", "H 1.937 0.210 3.225", "H -0.416 2.550 0.470", "H -0.786 -3.466 0.691", "H -3.923 -0.079 -1.615", "H -0.807 -1.857 -2.647", "H 1.146 0.698 -2.744", "H -0.579 1.956 -3.130", "H 1.969 0.005 -0.508", "H -0.815 3.120 -0.969", "H 0.094 3.240 2.435", "H -0.418 -2.525 -0.511", "H 0.789 1.877 2.112"], "intermediate 1": ["O 1.148 -0.812 1.839", "Ti -0.756 -0.675 1.654", "O -1.062 -2.500 1.351", "O -1.994 -0.516 3.054", "O -1.133 -0.016 0.074", "Hf -0.237 1.098 -1.456", "O -0.077 -0.937 -2.347", "O 0.986 1.650 -2.960", "O -1.896 1.840 -2.277", "O 2.628 1.506 0.053", "O 1.833 0.385 -0.380", "O 0.244 2.600 -0.101", "O -0.567 -3.217 -1.183", "O -0.292 1.466 2.240", "H 1.516 -1.708 1.872", "H -0.977 -3.157 2.060", "H -2.169 0.368 3.410", "H -0.253 -1.823 -1.889", "H -0.065 1.997 1.422", "H -2.762 1.866 -1.847", "H 1.851 1.331 -3.246", "H 1.914 2.199 0.127", "H 0.042 3.530 -0.273", "H 1.644 -0.115 0.487", "H 0.501 -1.098 -3.108", "H -0.732 -3.027 -0.220", "H 0.459 1.565 2.845", "H 0.206 -3.801 -1.202"], "saddle 2": ["O -0.259 0.633 2.158", "Ti 0.845 -1.122 1.342", "O 2.182 -0.419 3.072", "O -0.037 -2.135 2.638", "O -0.281 -1.239 -0.025", "Hf -1.277 -0.048 -1.333", "O 1.882 0.370 0.444", "O -0.482 -0.777 -3.092", "O -3.031 -1.038 -1.425", "O 1.501 0.897 -2.611", "O 0.666 1.193 -1.462", "O -2.080 1.612 -2.747", "O 2.167 -2.388 0.951", "O -1.716 1.369 0.098", "H 0.948 0.190 -3.045", "H 1.743 0.177 3.701", "H 0.236 -2.138 3.567", "H 2.310 1.054 0.978", "H -1.795 2.324 -0.031", "H -3.770 -0.926 -0.812", "H -0.898 -0.687 -3.961", "H -2.123 2.518 -2.399", "H -1.662 1.680 -3.621", "H 2.536 -1.145 3.611", "H 1.316 0.845 -0.524", "H 2.786 -2.175 0.236", "H -0.843 1.002 1.422", "H -0.866 0.374 2.868"], "intermediate 2": ["O 0.105 -0.051 3.333", "Ti 0.742 0.032 1.595", "O 2.114 -1.165 1.054", "O 0.650 1.719 0.692", "O -0.502 -0.700 0.636", "Hf -0.798 -1.321 -1.377", "O -0.738 -1.380 -3.408", "O -2.505 0.196 -1.314", "O -2.418 -2.534 -1.149", "O 1.358 -1.990 -1.290", "O 0.354 -3.031 -1.007", "O 0.197 0.758 -1.776", "O 2.542 1.018 2.728", "O -1.993 2.285 0.231", "H 1.753 -1.754 -0.384", "H 3.020 -1.082 1.387", "H 1.258 2.429 0.947", "H -0.233 -0.784 -3.977", "H -3.358 -0.174 -1.038", "H -2.281 -3.489 -1.089", "H -2.346 1.011 -0.746", "H -2.074 3.136 -0.227", "H 0.979 0.724 -2.347", "H 0.467 1.241 -0.950", "H 2.285 1.706 3.363", "H -0.780 -0.411 3.501", "H -1.029 2.187 0.434", "H 3.231 1.423 2.177"], "saddle 3": ["O -0.933 1.086 2.319", "Ti -1.298 1.500 0.506", "O -1.790 3.192 -0.075", "O -3.011 0.822 0.450", "O -0.445 0.353 -0.606", "Hf 1.272 -1.020 -0.412", "O 2.549 -2.493 0.135", "O 0.738 2.448 0.686", "O 0.886 -0.818 1.869", "O 1.916 -0.766 -2.349", "O 0.796 -1.746 -2.354", "O 2.490 0.621 0.031", "O -0.459 -2.503 0.075", "O -1.119 -0.242 -2.842", "H 1.687 -0.687 2.401", "H -1.110 3.869 -0.213", "H -3.217 -0.125 0.451", "H 2.365 -3.215 0.751", "H 1.475 1.786 0.477", "H 0.238 -0.110 2.152", "H 0.946 2.830 1.553", "H -0.352 -0.975 -2.810", "H -1.669 0.726 2.838", "H 3.014 0.976 -0.701", "H -0.946 -2.333 0.898", "H -0.919 0.135 -1.760", "H -1.971 -0.710 -2.855", "H -1.135 -2.601 -0.616"], "intermediate 3": ["O -3.079 2.041 -0.211", "Ti -1.847 1.266 0.581", "O -2.507 -0.149 1.661", "O -0.809 2.524 1.543", "O -0.706 0.376 -0.688", "Hf 0.558 -1.423 -0.459", "O 1.825 -2.840 0.196", "O 2.230 0.088 -0.745", "O 0.702 -0.539 1.670", "O 0.817 -1.599 -2.497", "O -0.299 -2.455 -1.994", "O -1.206 -2.249 0.677", "O 1.770 1.865 1.248", "O -0.675 0.478 -3.393", "H 1.199 0.316 1.746", "H -3.460 -0.298 1.754", "H -1.054 3.461 1.545", "H 2.355 -2.844 1.003", "H 2.178 0.864 -0.128", "H 0.998 -1.121 2.386", "H 2.322 0.448 -1.642", "H -0.129 1.183 -3.773", "H -1.814 -2.806 0.164", "H -1.766 -1.529 1.105", "H 2.383 2.377 1.795", "H -0.799 0.581 -1.657", "H -0.053 -0.283 -3.242", "H 0.866 2.270 1.356"], "saddle 4": ["O -0.073 -1.832 -1.371", "Ti -1.506 -0.204 -1.667", "O -2.694 1.167 -1.867", "O -2.557 -1.206 -0.457", "O -0.124 0.722 -0.834", "Hf 0.665 0.146 1.903", "O 2.457 0.884 -1.547", "O -1.337 -0.874 1.863", "O 1.211 -1.565 0.858", "O 0.443 -0.283 3.880", "O 1.767 0.348 3.588", "O 2.533 1.093 1.073", "O -1.436 -0.693 -3.438", "O -0.304 1.924 1.520", "H 2.150 -1.663 0.642", "H -3.072 1.736 -1.179", "H -3.482 -0.929 -0.357", "H 1.471 0.836 -1.447", "H -1.982 -0.614 2.538", "H 0.430 -1.783 -0.488", "H -1.841 -1.014 1.004", "H 0.115 2.757 1.779", "H 3.374 0.812 1.466", "H 2.639 1.048 0.074", "H -0.734 -1.266 -3.783", "H -0.338 1.487 -0.249", "H 2.629 1.701 -2.039", "H -0.405 -2.737 -1.465"], "the products' complex": ["O -0.510 0.136 -2.724", "Ti -2.059 0.125 -1.629", "O -3.615 0.006 -2.617", "O -1.987 1.697 -0.575", "O -1.854 -1.140 -0.518", "Hf 1.955 0.191 0.693", "O 3.476 -1.079 0.325", "O 0.033 1.336 1.032", "O 1.139 -0.903 2.481", "O 2.878 1.301 2.137", "O 3.097 1.880 0.773", "O 1.626 0.887 -1.396", "O -1.441 -1.448 2.182", "O 0.724 -1.538 -0.196", "H -0.556 0.587 -3.582", "H -4.277 -0.696 -2.528", "H -2.079 2.563 -1.002", "H 3.373 -2.008 0.080", "H -0.718 1.528 0.386", "H 0.157 -1.127 2.415", "H -0.383 1.220 1.900", "H 1.077 -1.897 -1.025", "H 0.818 0.596 -1.929", "H 1.789 1.822 -1.599", "H 1.273 -0.482 3.345", "H -1.675 -1.301 1.231", "H -0.263 -1.422 -0.339", "H -2.000 -0.832 2.680"], "intermediate 4": ["O 0.455 1.730 2.724", "Ti 0.122 0.018 2.043", "O -1.144 -0.981 2.998", "O 1.624 -0.993 1.913", "O -0.436 0.256 0.411", "Hf 0.459 -0.072 -1.458", "O 0.615 -0.406 -3.447", "O -1.751 0.472 -2.071", "O -0.530 -2.109 -1.266", "O 2.419 0.305 -1.003", "O 2.092 -1.123 -0.722", "O 0.536 2.171 -1.647", "O -1.681 -2.878 1.009", "O 1.154 3.370 0.618", "H 1.007 1.857 3.512", "H -2.007 -0.603 3.231", "H 1.918 -1.142 0.964", "H -0.066 -0.597 -4.105", "H -2.137 -0.032 -2.805", "H 0.014 -2.858 -1.556", "H -2.403 0.439 -1.352", "H 2.108 3.533 0.681", "H -0.282 2.587 -1.965", "H 0.783 2.644 -0.791", "H -0.932 -2.378 -0.386", "H -1.351 -3.741 1.301", "H 0.936 2.800 1.397", "H -1.523 -2.270 1.771"]}, "run_times": ["search by a learned potential (OrbMol-v2) plus a model of solvation (28 atoms): 1,074 s on 32 vCPUs (Intel Xeon).", "convergence of saddles, with the descents to their ends, by B3LYP-D4 in C-PCM water, in PySCF, 15 runs (28 atoms): 376 to 1,834 s each on 16 vCPUs (AMD EPYC, Intel Xeon).", "relaxation of the lowest candidates by B3LYP-D4 in C-PCM water, in PySCF, 10 runs (28 atoms): 498 to 1,065 s each on 16 vCPUs (AMD EPYC, Intel Xeon).", "search by a learned potential (OrbMol-v2) plus a model of solvation, 5 runs (13 to 28 atoms): 121 to 2,414 s each on 16 vCPUs (AMD EPYC, Intel Xeon).", "vibrations by B3LYP-D4 in C-PCM water, in PySCF, 12 runs (28 atoms): 931 to 1,614 s each on 32 vCPUs (AMD EPYC, Intel Xeon).", "def2-TZVPD single points in PySCF, in four functionals in SMD water, and in ωB97M-V also in C-PCM and a vacuum, 21 runs (28 atoms): 820 to 1,590 s each on 8 vCPUs (AMD EPYC).", "relaxation of the lowest candidates by B3LYP-D4 in C-PCM water, in PySCF (15 atoms): 402 s on 8 vCPUs (AMD EPYC).", "vibrations by B3LYP-D4 in C-PCM water, in PySCF (15 atoms): 291 s on 16 vCPUs (AMD EPYC).", "relaxation of the lowest candidates by B3LYP-D4 in C-PCM water, in PySCF, 4 runs (4 to 13 atoms): 19 to 188 s each on 4 vCPUs (AMD EPYC).", "vibrations by B3LYP-D4 in C-PCM water, in PySCF, 4 runs (4 to 13 atoms): 13 to 196 s each on 4 vCPUs (AMD EPYC, Intel Xeon).", "search by a learned potential (OrbMol-v2) plus a model of solvation, 3 runs (4 to 10 atoms): 60 to 349 s each on 4 vCPUs (AMD EPYC, Intel Xeon).", "def2-TZVPD single points in PySCF, in four functionals in SMD water, and in ωB97M-V also in C-PCM and a vacuum, 5 runs (4 to 15 atoms): 22 to 502 s each on 4 vCPUs (AMD EPYC, Intel Xeon)."]}